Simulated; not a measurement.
{"formula": "La2Ir2Si", "space_group": "C2/c", "property": "relaxed structure and formation energy", "method": {"name": "r²SCAN", "program": "our DFT code", "known_error": "On alloys and other crystals with few anions or none in our tests, it missed measured formation enthalpies by 0.05 eV per atom and volumes by 1.5% on average. Its competing phases and elements may have used any of our builds. Put on one zero, their energies agreed within 0.13 meV per atom in nine of ten, but about one magnetic run in fifty ended in another state."}, "notes": ["A learned potential took the relaxation's first steps, and DFT finished it. No distortion of lower symmetry was looked for, except any that an order of spins or orbitals brings, so the crystal may be unstable against one.", "The values with spin–orbit coupling rest on a further run, with no atom moved. All the others leave it out. In our tests on six compounds, our DFT code and VASP differed by 0.01 eV per atom on average in the coupling's effect on the formation energy.", "The hull is built from a list of measured and predicted phases of these elements, in the same method. Most of those were relaxed by a learned potential and then loosely by DFT, which in a few left the potential's cell as it was.", "In our tests the cohesive energies of 22 transition metals missed by 0.4 eV per atom on average, and a compound carries its elements' errors in proportion.", "The states at the Fermi level are averaged over about 0.1 eV.", "The formation energy is relative to double hcp La, fcc Ir and diamond Si.", "Our list of phases has no other structure of this formula, so none was compared."], "values": {"formation_energy_eV_per_atom": -0.923, "energy_above_hull_meV_per_atom": 56, "cohesive_energy_eV_per_atom": 6.28, "band_gap_eV": 0.0, "states_at_fermi_level_per_eV_per_atom": 0.59, "unenhanced_sommerfeld_coefficient_mJ_per_K2_per_mol_of_atoms": 1.4, "density_g_per_cm3": 10.55, "volume_Å3_per_atom": 21.73, "magnetic_order": "none", "formation_energy_with_spin_orbit_eV_per_atom": -0.912, "band_gap_with_spin_orbit_eV": 0.0, "states_at_fermi_level_with_spin_orbit_per_eV_per_atom": 0.58, "dimensions_of_bonding": 3, "is_polar": false, "nearest_neighbours_Å": {"Ir–Si": 2.48, "La–Ir": 3.03}, "neighbours": {"La": "6 Ir at 3.03 to 3.20 Å, 4 Si at 3.26 to 3.63 Å and 5 La at 3.61 to 3.71 Å", "Ir": "2 Si at 2.48 and 2.50 Å (109° apart), 2 Ir at 2.86 and 2.91 Å and 6 La at 3.03 to 3.20 Å", "Si": "4 Ir (2 at 2.48 and 2 at 2.50 Å) and 8 La at 3.26 to 3.63 Å"}, "lowest_mixture_of_other_formulas": [{"formula": "LaIrSi", "space_group": "P2_13", "share_of_atoms": 0.6, "formation_energy_eV_per_atom": -1.099, "structure_is_from": "the Materials Project"}, {"formula": "LaIr", "space_group": "P6_3/mmc", "share_of_atoms": 0.4, "formation_energy_eV_per_atom": -0.8, "structure_is_from": "Alexandria"}], "energy_above_that_mixture_meV_per_atom": 56}, "structure": {"cell": {"a": 9.921, "b": 5.814, "c": 7.757, "beta": 103.7}, "sites": [["La", "8f", 0.1515, 0.1359, 0.1487], ["Ir", "8f", 0.1245, 0.3642, 0.5092], ["Si", "4e", 0, 0.598, 0.25]], "relaxed_in": "r²SCAN", "before_relaxation": {"source": "a calculated one from the Alexandria database", "space_group": "C2/c", "cell": {"a": 9.937, "b": 5.801, "c": 7.778, "beta": 103.18}, "sites": [["La", "8f", 0.1498, 0.137, 0.1477], ["Ir", "8f", 0.1268, 0.3666, 0.5057], ["Si", "4e", 0, 0.6058, 0.25]]}}, "notes_on_the_results": {"notes": ["The relaxed crystal is itself among the listed phases, one from Alexandria.", "No lower state came from starting with parallel or opposed spins."]}, "run_times": {"relaxation_and_ground_state": ["The learned potential PET-MAD, first guess at the structure, which DFT may not use (10 atoms): 13 s on 4 vCPUs (Intel Xeon).", "Our DFT code, r²SCAN single point, 2 runs (10 atoms, spin-polarised): 6 s (48 k-points) and 8 s (144 k-points, light settings) on 16 vCPUs (AMD EPYC).", "Our DFT code, r²SCAN single point, 9 runs: from 9 s (10 atoms, 144 k-points, light settings) to 67 s (10 atoms, 144 k-points, spin-polarised, light settings) on 4 vCPUs, summing to 5.5 min.", "Our DFT code, r²SCAN relaxation (10 atoms, 192 k-points, 6 steps): 87 s on 4 vCPUs (AMD EPYC 7R43).", "Our DFT code, r²SCAN single point with band energies (10 atoms, 200 k-points, bands at 297 k-points): 72 s on 4 vCPUs (Intel Xeon 6975P-C).", "Our DFT code, r²SCAN single point with density of states (10 atoms, 90 k-points, 720-point k-mesh for the density of states): 30 s on 4 vCPUs (Intel Xeon 6975P-C).", "Our DFT code, r²SCAN+SOC single point with density of states (10 atoms, 90 k-points, 720-point k-mesh for the density of states): 41 s on 16 vCPUs (AMD EPYC).", "Together these used 50 vCPU-minutes."]}}